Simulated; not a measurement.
{"material": "Ir(111) on K-ended KMgF₃(001) (cubic perovskite structure)", "family": "metal films on oxides and halides", "design": {"metal": "Ir(111)", "substrate": "KMgF3(001):K"}, "interface": "Ir(111) on K-ended KMgF₃(001) (cubic perovskite structure)", "metal_structure": "fcc", "model": "A clean film on a clean face, at 0 K. It is strained to a common cell with at least six of its atoms to a layer, and never to a smaller one or a multiple of that, even where the two lattices match, so it usually meets the face at many different sites. The work of adhesion is the work to part them, or twice the metal's surface energy if that is less. The contact angle follows from it by the Young–Dupré equation.", "method": "r²SCAN+rVV10 with PAW, in the DFT code. The learned potential PET-MAD searched for the face's reconstruction and the film's placing, and DFT relaxed the lowest that it found, with the ceramic's lower half held and the film's outer layers rigid. There is no dipole correction. Each material's crystal, the ceramic's surface energy and the metal's were calculated once beforehand, and aren't among this design's timed runs. The crystals are from the DFT code, and a surface energy whose method isn't given above is from the DFT code.", "check_against_measurements": {"summary": "The work of adhesion was compared with published wetting, mostly read at second hand (Harding 1970, Ogino 1973, Li 1992, Gladkikh 2015, and others). Nearly all is of liquid drops, whose works were divided by 0.78, the median ratio of the liquids' measured tensions to the calculated surface energies. On 46 pairs, changes were 0.73 J/m² off, against 0.84 for predicting none, but changes of substrate alone were no better than predicting none, and Fe, Co and Ni on silica came out about 1 J/m² too low. So the least change is supported only for a change of metal. A single contact angle, fitted to all pairs, does better, at 0.60. Pairs that reacted in the laboratory were left out, though some are allowed here, such as Ti on MgO. The angle was not scored, and the height and the barrier are unchecked. Three pairs that were found later, on Y₂O₃ and BaTiO₃, were missed by 0.4 to 0.6 J/m², and leave those figures nearly as they are. Only 16 of the listed crystals were compared, so the rest are unchecked, as are films of Sb, Bi and compounds.", "properties": {"work of adhesion": {"bar": "missed, with an error in a change of 0.73 J/m² where at most 0.45 was allowed, and 73% of signs right where 80% were needed", "least_change_taken_as_resolved": "0.8 J/m²"}}, "failed": {"a work of adhesion's change between two substrates": "an error in a change of 0.68 J/m², against a bar of 0.45 and 0.60 for predicting no change"}}, "warnings": ["This face's ending names its highest atoms, or an ionic crystal's highest cation, which needn't make up its whole outer plane."], "work_of_adhesion_J_per_m2": 0.38, "work_to_part_J_per_m2": 0.38, "work_to_part_before_sides_relax_J_per_m2": 0.39, "work_to_part_by_PET_MAD_J_per_m2": 0.21, "given_back_as_sides_relax_J_per_m2": {"film": 0.01, "ceramic": 0.01}, "contact_angle_degrees": 150, "metal_surface_energy_J_per_m2": 2.91, "ceramic_surface_energy_mean_of_both_faces_J_per_m2": 0.71, "first_layer_above_highest_ceramic_atom_angstrom": 3.11, "first_layer_to_nearest_ceramic_atom": {"Ir–K": {"least_angstrom": 3.35, "mean_angstrom": 3.63, "film_atoms": 12, "film_atoms_near_the_least": 7, "near_means_within_angstrom": 0.35}, "Ir–F": {"least_angstrom": 3.16, "mean_angstrom": 3.51, "film_atoms": 12, "film_atoms_near_the_least": 6, "near_means_within_angstrom": 0.35}, "Ir–Mg": {"least_angstrom": 5.12, "mean_angstrom": 5.35, "film_atoms": 12, "film_atoms_near_the_least": 8, "near_means_within_angstrom": 0.35}}, "in_the_top_angstrom_of_a_cell_of_the_bare_face": "1 F and 1 K", "area_angstrom2": 78.5, "film_principal_strains": [0.0333, -0.0057], "angle_as_laid_between_film_shortest_in_plane_bond_and_face_shortest_repeat_degrees": 14.0, "k_mesh": [5, 2, 1], "electron_barrier_with_HSE06_edges_eV": 6.06, "ceramic_HSE06_gap_on_its_mesh_eV": 9.71, "barrier_range_over_the_middle_atoms_eV": 0.1, "barrier_definition": "The bulk's HSE06 conduction edge, lined up on the electrostatic potential at the slab's middle atoms, less the slab's r²SCAN+rVV10 Fermi level. The range is the span of those atoms' line-ups. That span is between single sites of a thin, relaxed slab, and isn't the mean's error. In 173 test designs the innermost atoms alone moved the mean by at most about 0.25 eV.", "crystals": ["KMgF₃ is indexed in Pm-3m, with a = 3.962 Å, as DFT relaxed it. It started from the Crystallography Open Database's entry 9006966, which PET-MAD relaxed first."], "structure_relaxed_by_PET_MAD": {"cell_angstrom": [[3.962, 3.962, 0.0], [-11.886, 7.924, 0.0], [0.0, 0.0, 30.862]], "elements": ["K", "K", "K", "K", "K", "F", "F", "F", "F", "F", "Mg", "Mg", "Mg", "Mg", "Mg", "F", "F", "F", "F", "F", "F", "F", "F", "F", "F", "K", "K", "K", "K", "K", "F", "F", "F", "F", "F", "Mg", "Mg", "Mg", "Mg", "Mg", "F", "F", "F", "F", "F", "F", "F", "F", "F", "F", "K", "K", "K", "K", "K", "F", "F", "F", "F", "F", "Mg", "Mg", "Mg", "Mg", "Mg", "F", "F", "F", "F", "F", "F", "F", "F", "F", "F", "Ir", "Ir", "Ir", "Ir", "Ir", "Ir", "Ir", "Ir", "Ir", "Ir", "Ir", "Ir", "Ir", "Ir", "Ir", "Ir", "Ir", "Ir", "Ir", "Ir", "Ir", "Ir", "Ir", "Ir", "Ir", "Ir", "Ir", "Ir", "Ir", "Ir", "Ir", "Ir", "Ir", "Ir", "Ir", "Ir", "Ir", "Ir", "Ir", "Ir", "Ir", "Ir", "Ir", "Ir", "Ir", "Ir", "Ir", "Ir"], "positions_angstrom": [[-7.915, 7.924, 15.468], [-3.984, 3.952, 15.459], [-3.953, 7.931, 15.473], [-11.893, 7.899, 15.464], [0.01, 3.959, 15.479], [-5.949, 5.942, 15.491], [-1.987, 1.968, 15.501], [-1.973, 5.95, 15.499], [-5.936, 9.904, 15.49], [1.987, 1.984, 15.498], [-5.942, 5.944, 13.524], [-1.982, 1.977, 13.531], [-1.981, 5.94, 13.529], [-5.94, 9.904, 13.524], [1.981, 1.978, 13.528], [-7.922, 5.942, 13.485], [-0.001, 5.938, 13.489], [-3.961, 5.941, 13.495], [-7.923, 9.903, 13.491], [-0.001, 1.976, 13.497], [-5.942, 7.923, 13.49], [-1.983, 3.958, 13.5], [-1.98, 7.922, 13.491], [-9.905, 7.922, 13.493], [1.98, 3.958, 13.491], [-7.923, 7.922, 11.537], [-3.961, 3.96, 11.54], [-3.961, 7.921, 11.538], [0.001, -0.002, 11.539], [-0.001, 3.958, 11.541], [-5.942, 5.942, 11.511], [-1.981, 1.98, 11.514], [-1.983, 5.941, 11.514], [-5.944, 9.905, 11.51], [1.98, 1.979, 11.513], [-5.943, 5.943, 9.528], [-1.981, 1.981, 9.528], [-1.981, 5.943, 9.528], [-5.943, 9.905, 9.528], [1.981, 1.981, 9.528], [-7.924, 5.943, 9.528], [0.0, 5.943, 9.528], [-3.962, 5.943, 9.528], [-7.924, 9.905, 9.528], [0.0, 1.981, 9.528], [-5.943, 7.924, 9.528], [-1.981, 3.962, 9.528], [-5.943, 3.962, 9.528], [-9.905, 7.924, 9.528], [1.981, 3.962, 9.528], [-7.924, 7.924, 7.5], [-3.962, 3.962, 7.5], [-3.962, 7.924, 7.5], [0.0, 0.0, 7.5], [0.0, 3.962, 7.5], [-5.943, 5.943, 7.549], [-1.981, 1.981, 7.549], [-1.981, 5.943, 7.549], [-5.943, 9.905, 7.549], [-9.905, 9.905, 7.549], [-5.943, 5.943, 5.614], [-1.981, 1.981, 5.614], [-1.981, 5.943, 5.614], [-5.943, 9.905, 5.614], [-9.905, 9.905, 5.614], [-7.924, 5.943, 5.5], [0.0, 5.943, 5.5], [-3.962, 5.943, 5.5], [-7.924, 9.905, 5.5], [0.0, 1.981, 5.5], [-5.943, 7.924, 5.5], [-1.981, 3.962, 5.5], [-5.943, 3.962, 5.5], [-9.905, 7.924, 5.5], [1.981, 3.962, 5.5], [-4.572, 9.432, 18.821], [-11.84, 18.666, 18.833], [-7.214, 10.086, 18.818], [-2.582, 11.414, 18.827], [-13.813, 16.699, 18.814], [-10.509, 13.399, 18.809], [-5.891, 14.714, 18.809], [-5.235, 12.071, 18.828], [-13.161, 14.051, 18.805], [-8.539, 15.367, 18.839], [-7.866, 12.742, 18.836], [-11.164, 16.042, 18.838], [-4.114, 10.964, 20.99], [-15.34, 16.249, 20.983], [-6.756, 11.622, 20.994], [-6.094, 8.98, 20.991], [-13.359, 18.225, 20.996], [-10.059, 14.923, 20.999], [-9.399, 12.279, 20.981], [-4.77, 13.606, 20.984], [-12.703, 15.584, 20.98], [-12.034, 12.949, 20.977], [-7.412, 14.267, 20.997], [-10.714, 17.569, 20.998], [-3.661, 12.489, 23.149], [-3.001, 9.847, 23.149], [-6.303, 13.149, 23.149], [-5.642, 10.508, 23.149], [-4.982, 7.866, 23.149], [-9.604, 16.451, 23.149], [-8.944, 13.809, 23.149], [-8.284, 11.168, 23.149], [-12.246, 17.111, 23.149], [-11.585, 14.47, 23.149], [-10.925, 11.828, 23.149], [-14.227, 15.13, 23.149], [-4.542, 9.407, 25.362], [-11.806, 18.652, 25.362], [-7.183, 10.067, 25.362], [-2.561, 11.388, 25.362], [-13.787, 16.671, 25.362], [-10.485, 13.369, 25.362], [-5.862, 14.69, 25.362], [-5.202, 12.048, 25.362], [-13.126, 14.03, 25.362], [-8.504, 15.35, 25.362], [-7.843, 12.709, 25.362], [-11.145, 16.011, 25.362]]}, "structure_relaxed_by_DFT": {"cell_angstrom": [[3.962, 3.962, 0.0], [-11.886, 7.924, 0.0], [0.0, 0.0, 30.862]], "elements": ["K", "K", "K", "K", "K", "F", "F", "F", "F", "F", "Mg", "Mg", "Mg", "Mg", "Mg", "F", "F", "F", "F", "F", "F", "F", "F", "F", "F", "K", "K", "K", "K", "K", "F", "F", "F", "F", "F", "Mg", "Mg", "Mg", "Mg", "Mg", "F", "F", "F", "F", "F", "F", "F", "F", "F", "F", "K", "K", "K", "K", "K", "F", "F", "F", "F", "F", "Mg", "Mg", "Mg", "Mg", "Mg", "F", "F", "F", "F", "F", "F", "F", "F", "F", "F", "Ir", "Ir", "Ir", "Ir", "Ir", "Ir", "Ir", "Ir", "Ir", "Ir", "Ir", "Ir", "Ir", "Ir", "Ir", "Ir", "Ir", "Ir", "Ir", "Ir", "Ir", "Ir", "Ir", "Ir", "Ir", "Ir", "Ir", "Ir", "Ir", "Ir", "Ir", "Ir", "Ir", "Ir", "Ir", "Ir", "Ir", "Ir", "Ir", "Ir", "Ir", "Ir", "Ir", "Ir", "Ir", "Ir", "Ir", "Ir"], "positions_angstrom": [[-7.923, 7.924, 15.36], [-3.966, 3.96, 15.363], [-3.962, 7.927, 15.361], [-11.888, 7.922, 15.361], [0.003, 3.965, 15.363], [-5.949, 5.923, 15.477], [-2.014, 1.954, 15.491], [-1.944, 5.959, 15.494], [-5.951, 9.902, 15.475], [1.99, 2.016, 15.487], [-5.942, 5.94, 13.503], [-1.985, 1.979, 13.508], [-1.976, 5.943, 13.508], [-5.944, 9.906, 13.502], [1.98, 1.986, 13.506], [-7.925, 5.944, 13.471], [0.0, 5.943, 13.464], [-3.958, 5.942, 13.487], [-7.926, 9.905, 13.47], [-0.003, 1.982, 13.489], [-5.942, 7.922, 13.475], [-1.981, 3.961, 13.491], [-1.981, 7.922, 13.468], [-9.907, 7.929, 13.483], [1.981, 3.964, 13.464], [-7.925, 7.925, 11.496], [-3.961, 3.962, 11.496], [-3.961, 7.923, 11.496], [-0.001, 0.002, 11.496], [-0.001, 3.962, 11.496], [-5.939, 5.943, 11.51], [-1.977, 1.986, 11.511], [-1.984, 5.938, 11.511], [-5.944, 9.907, 11.51], [1.976, 1.979, 11.511], [-5.943, 5.943, 9.528], [-1.981, 1.981, 9.528], [-1.981, 5.943, 9.528], [-5.943, 9.905, 9.528], [1.981, 1.981, 9.528], [-7.924, 5.943, 9.528], [0.0, 5.943, 9.528], [-3.962, 5.943, 9.528], [-7.924, 9.905, 9.528], [0.0, 1.981, 9.528], [-5.943, 7.924, 9.528], [-1.981, 3.962, 9.528], [-5.943, 3.962, 9.528], [-9.905, 7.924, 9.528], [1.981, 3.962, 9.528], [-7.924, 7.924, 7.5], [-3.962, 3.962, 7.5], [-3.962, 7.924, 7.5], [0.0, 0.0, 7.5], [0.0, 3.962, 7.5], [-5.943, 5.943, 7.549], [-1.981, 1.981, 7.549], [-1.981, 5.943, 7.549], [-5.943, 9.905, 7.549], [-9.905, 9.905, 7.549], [-5.943, 5.943, 5.614], [-1.981, 1.981, 5.614], [-1.981, 5.943, 5.614], [-5.943, 9.905, 5.614], [-9.905, 9.905, 5.614], [-7.924, 5.943, 5.5], [0.0, 5.943, 5.5], [-3.962, 5.943, 5.5], [-7.924, 9.905, 5.5], [0.0, 1.981, 5.5], [-5.943, 7.924, 5.5], [-1.981, 3.962, 5.5], [-5.943, 3.962, 5.5], [-9.905, 7.924, 5.5], [1.981, 3.962, 5.5], [-4.572, 9.442, 18.607], [-11.837, 18.672, 18.62], [-7.2, 10.097, 18.604], [-2.582, 11.415, 18.615], [-13.811, 16.711, 18.596], [-10.495, 13.412, 18.583], [-5.895, 14.704, 18.588], [-5.238, 12.073, 18.616], [-13.166, 14.05, 18.582], [-8.541, 15.368, 18.62], [-7.862, 12.748, 18.621], [-11.162, 16.047, 18.623], [-4.115, 10.962, 20.765], [-15.34, 16.247, 20.758], [-6.76, 11.618, 20.77], [-6.097, 8.976, 20.769], [-13.36, 18.222, 20.774], [-10.062, 14.917, 20.773], [-9.405, 12.273, 20.752], [-4.77, 13.606, 20.761], [-12.706, 15.578, 20.751], [-12.033, 12.949, 20.748], [-7.412, 14.267, 20.771], [-10.714, 17.567, 20.773], [-3.661, 12.49, 22.921], [-3.001, 9.849, 22.921], [-6.302, 13.151, 22.921], [-5.642, 10.51, 22.921], [-4.982, 7.868, 22.921], [-9.604, 16.453, 22.921], [-8.944, 13.811, 22.921], [-8.283, 11.17, 22.921], [-12.246, 17.113, 22.921], [-11.585, 14.472, 22.921], [-10.925, 11.83, 22.921], [-14.227, 15.132, 22.921], [-4.541, 9.409, 25.135], [-11.805, 18.654, 25.135], [-7.183, 10.069, 25.135], [-2.56, 11.39, 25.135], [-13.786, 16.673, 25.135], [-10.485, 13.371, 25.135], [-5.862, 14.692, 25.135], [-5.202, 12.05, 25.135], [-13.126, 14.031, 25.135], [-8.504, 15.352, 25.135], [-7.843, 12.711, 25.135], [-11.145, 16.012, 25.135]]}, "run_times": ["search of a film's placings with PET-MAD (123 atoms): 107 s on 16 vCPUs (AMD EPYC).", "r²SCAN+rVV10 relaxation of a slab, 5 runs (48 to 123 atoms): 73 to 579 s each on 16 vCPUs (AMD EPYC, Intel Xeon).", "r²SCAN+rVV10 relaxation of a joined cell (123 atoms): 696 s on 16 vCPUs (Intel Xeon).", "r²SCAN+rVV10 relaxation of a bare slab, 2 runs (75 atoms): 65 to 69 s each on 16 vCPUs (AMD EPYC).", "r²SCAN+rVV10 relaxation of a bare film in the DFT code, 2 runs (48 atoms): 125 to 199 s each on 16 vCPUs (AMD EPYC, Intel Xeon).", "r²SCAN+rVV10 single point of a crystal (5 atoms): 4 s on 16 vCPUs (AMD EPYC).", "HSE06 single point of a crystal (5 atoms): 10 s on 16 vCPUs (AMD EPYC).", "r²SCAN+rVV10 single point of a joined cell (123 atoms): 77 s on 16 vCPUs (AMD EPYC)."]}